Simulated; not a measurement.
{"material": "amorphous Si₀.₈Hf₀.₂O₁.₇₁N₀.₁₉ on GaN", "family": "amorphous insulators on GaN and silicon carbide", "design": {"channel": "GaN", "host": "Si", "guest": "Hf", "share": 0.2, "nitrogen": 0.1}, "what": "one cell of amorphous Si₀.₈Hf₀.₂O₁.₇₁N₀.₁₉", "formula": "Hf8N8O68Si32", "method": "Quenched from the melt with the learned potential PET-MAD, which also gave the vibrations, and relaxed with its cell in r²SCAN (our DFT code). The gap with vibrations is from one snapshot, so its difference from the gap at rest is noisy. A gap is at Γ. It passes over one filled level for every 20 anions, and up to as many empty ones that are spread over fewer than ten atoms. The optical permittivity is from r²SCAN in VASP.", "check_against_measurements": {"summary": "Barriers for holes were compared with 18 photoemission values from three groups, mostly of simple oxides on GaN. A change of insulator within one group's values was 0.63 eV off, against 1.03 eV for predicting no change, but among the metal oxides alone it was hardly better than predicting no change. Barriers for electrons failed the same check (1.6 eV off, no better than no change), and oxynitrides, the interface's own dipole and the other properties are unchecked.", "properties": {"barrier for holes": {"bar": "missed, with an error in a change of 0.63 eV, where 0.5 was allowed and predicting no change gives 1.03", "least_change_taken_as_resolved": "0.65 eV"}}, "failed": {"barrier for electrons": "an error in a change of 1.63 eV, against a bar of 0.50 and 1.60 for predicting no change"}}, "known_limit": "Against 12 measured cases on GaN and SiC, ten of this method's conduction edges were within about 0.8 eV, as often high as low. MgO's was about 3 eV too low, and that of an oxide of Al and Ti 1.5 eV too high. So a change in the barrier for electrons between insulators was no better than predicting none.", "caveats": ["By our own rule, a cell is partly crystallised if its cations' strongest Bragg peak is over half a perfect crystal's. Glassy ones have 0.15 to 0.4 of it, and some lie between.", "The hybrid's gaps of these glasses can miss those of real films by about 2 eV either way. Silica's is 9.9 eV against a measured 8.9 (Afanas'ev and Stesmans, 2000), and MgO's barriers on GaN are 2.3 eV for holes and 0.1 for electrons, against a measured 1.2 and 2.8 (Supardan and colleagues, 2019)."], "quench_ps": 13.8, "partly_crystallised": false, "density_g_cm3": 3.505, "optical_permittivity_zz": 2.566, "gap_ev": {"r2scan": 4.58, "hse06": 5.554, "dielectric_dependent_pbe0": 7.574, "dielectric_dependent_pbe0_with_vibrations": 7.338}, "cations": {"Hf": {"anions_around": 5.5, "median_bond_angstrom": 2.021}, "Si": {"anions_around": 4.0, "median_bond_angstrom": 1.628}}, "largest_force_left_ev_angstrom": 0.06, "structure_from_learned_potential": {"lattice_angstrom": [[11.838, 0.0, 0.0], [0.0, 11.838, 0.0], [0.0, 0.0, 11.838]], "sites_fractional": [["Hf", 0.8242, 0.6746, 0.4769], ["O", 0.2868, 0.1512, 0.0579], ["O", 0.8211, 0.5143, 0.9546], ["O", 0.4236, 0.5777, 0.6316], ["O", 0.3898, 0.4573, 0.4547], ["O", 0.2047, 0.8968, 0.9495], ["Si", 0.0113, 0.7152, 0.1267], ["Hf", 0.5746, 0.4718, 0.1428], ["O", 0.828, 0.3417, 0.4747], ["Si", 0.7133, 0.8568, 0.3634], ["O", 0.5082, 0.6404, 0.8216], ["O", 0.0027, 0.3727, 0.603], ["Si", 0.3252, 0.2591, 0.9863], ["Si", 0.4387, 0.7606, 0.0759], ["O", 0.3669, 0.1956, 0.4692], ["O", 0.7901, 0.3544, 0.6908], ["O", 0.8863, 0.6957, 0.0468], ["Si", 0.1373, 0.0171, 0.3142], ["O", 0.775, 0.131, 0.7178], ["O", 0.4123, 0.9393, 0.5399], ["Si", 0.7497, 0.9773, 0.124], ["Hf", 0.9803, 0.5975, 0.9006], ["O", 0.8671, 0.5815, 0.3514], ["O", 0.007, 0.7322, 0.4598], ["Hf", 0.8366, 0.341, 0.0296], ["Si", 0.193, 0.5315, 0.7521], ["O", 0.1764, 0.3227, 0.463], ["N", 0.8391, 0.8569, 0.4266], ["O", 0.9487, 0.7162, 0.7852], ["O", 0.479, 0.3796, 0.2507], ["O", 0.6731, 0.3204, 0.1266], ["O", 0.9208, 0.2091, 0.0869], ["O", 0.5794, 0.4725, 0.9721], ["O", 0.1095, 0.3702, 0.1965], ["Si", 0.1369, 0.3497, 0.5917], ["Si", 0.3621, 0.4657, 0.5889], ["O", 0.4835, 0.5798, 0.2836], ["O", 0.8887, 0.4223, 0.2016], ["O", 0.3864, 0.7805, 0.6881], ["Si", 0.0175, 0.4593, 0.1511], ["Si", 0.2446, 0.3635, 0.1984], ["O", 0.4152, 0.3574, 0.6492], ["Si", 0.2468, 0.2189, 0.4086], ["O", 0.1806, 0.2401, 0.6663], ["N", 0.6714, 0.7195, 0.3962], ["O", 0.4783, 0.8048, 0.1982], ["Si", 0.5012, 0.1633, 0.8334], ["Hf", 0.3775, 0.0867, 0.1795], ["O", 0.1926, 0.0701, 0.811], ["O", 0.0656, 0.0699, 0.9965], ["Hf", 0.6896, 0.9886, 0.7326], ["Si", 0.96, 0.8287, 0.3552], ["Si", 0.8686, 0.4066, 0.5899], ["Si", 0.5508, 0.9534, 0.9767], ["O", 0.8443, 0.5412, 0.5827], ["Si", 0.7733, 0.6183, 0.0337], ["N", 0.5625, 0.0346, 0.8562], ["O", 0.2841, 0.4757, 0.2649], ["Si", 0.5489, 0.9529, 0.5376], ["Si", 0.9491, 0.8487, 0.7525], ["Si", 0.1826, 0.7862, 0.0284], ["O", 0.1088, 0.8197, 0.1415], ["Si", 0.3962, 0.6545, 0.7434], ["O", 0.0511, 0.07, 0.22], ["O", 0.1628, 0.1133, 0.4105], ["O", 0.8196, 0.8929, 0.7551], ["O", 0.0721, 0.5001, 0.7985], ["O", 0.592, 0.2417, 0.7572], ["O", 0.3925, 0.74, 0.4604], ["N", 0.0714, 0.9136, 0.3912], ["N", 0.219, 0.4656, 0.6275], ["O", 0.6814, 0.9283, 0.0158], ["O", 0.4551, 0.2348, 0.942], ["O", 0.4738, 0.0105, 0.0724], ["O", 0.7105, 0.2207, 0.3246], ["O", 0.2626, 0.9945, 0.2604], ["Si", 0.7964, 0.5094, 0.2634], ["O", 0.0086, 0.8708, 0.6287], ["O", 0.6776, 0.6773, 0.9559], ["Si", 0.4081, 0.4707, 0.3222], ["Si", 0.9809, 0.086, 0.1024], ["O", 0.7737, 0.2741, 0.8935], ["O", 0.7195, 0.9005, 0.233], ["O", 0.6204, 0.8777, 0.6253], ["O", 0.5945, 0.9256, 0.4085], ["O", 0.4885, 0.6308, 0.0569], ["O", 0.5785, 0.0784, 0.5869], ["O", 0.2769, 0.2487, 0.2731], ["O", 0.0377, 0.5882, 0.1857], ["O", 0.2121, 0.8255, 0.5559], ["O", 0.0191, 0.9282, 0.8374], ["O", 0.6965, 0.4394, 0.3293], ["O", 0.5148, 0.1692, 0.2292], ["O", 0.2516, 0.2775, 0.8723], ["Si", 0.2506, 0.1855, 0.7696], ["Si", 0.1206, 0.9921, 0.8992], ["O", 0.996, 0.4323, 0.0189], ["N", 0.7207, 0.5683, 0.1574], ["O", 0.4904, 0.8292, 0.968], ["N", 0.0897, 0.6843, 0.9917], ["Si", 0.6435, 0.2042, 0.2054], ["O", 0.8838, 0.9871, 0.1008], ["Si", 0.3484, 0.8188, 0.5628], ["Si", 0.0826, 0.8399, 0.5188], ["Si", 0.7089, 0.3264, 0.4104], ["Hf", 0.5087, 0.7325, 0.3451], ["N", 0.2806, 0.6152, 0.8118], ["O", 0.3889, 0.1569, 0.7431], ["O", 0.6047, 0.3145, 0.4959], ["O", 0.9376, 0.7727, 0.2357], ["Hf", 0.4896, 0.229, 0.5765], ["O", 0.3069, 0.3635, 0.0745], ["O", 0.3059, 0.7459, 0.0684], ["Si", 0.5619, 0.6044, 0.9387], ["Si", 0.7371, 0.2525, 0.7644], ["O", 0.7058, 0.1052, 0.1383]]}, "structure_after_r2scan": {"lattice_angstrom": [[11.712, 0.008, 0.075], [0.008, 12.064, 0.328], [0.075, 0.328, 11.835]], "sites_fractional": [["Hf", 0.8204, 0.6716, 0.4724], ["O", 0.2863, 0.1496, 0.0656], ["O", 0.8261, 0.5194, 0.9557], ["O", 0.4267, 0.5733, 0.626], ["O", 0.3875, 0.4567, 0.4524], ["O", 0.2063, 0.8957, 0.9448], ["Si", 0.0132, 0.7117, 0.1268], ["Hf", 0.5774, 0.4705, 0.1437], ["O", 0.826, 0.3456, 0.4729], ["Si", 0.7086, 0.8614, 0.3684], ["O", 0.5055, 0.6373, 0.8183], ["O", 0.0009, 0.3737, 0.6], ["Si", 0.3211, 0.2574, 0.9883], ["Si", 0.4445, 0.7572, 0.0733], ["O", 0.3613, 0.194, 0.4773], ["O", 0.7871, 0.3524, 0.6886], ["O", 0.8887, 0.6966, 0.046], ["Si", 0.1387, 0.0208, 0.3174], ["O", 0.7748, 0.1331, 0.7292], ["O", 0.4126, 0.94, 0.5366], ["Si", 0.7512, 0.983, 0.1285], ["Hf", 0.9871, 0.6003, 0.9018], ["O", 0.8585, 0.5787, 0.3504], ["O", 0.008, 0.7316, 0.463], ["Hf", 0.8397, 0.3426, 0.0284], ["Si", 0.1872, 0.5292, 0.7411], ["O", 0.173, 0.3204, 0.4605], ["N", 0.8391, 0.85, 0.4213], ["O", 0.9496, 0.7221, 0.7887], ["O", 0.4782, 0.3756, 0.2513], ["O", 0.6786, 0.3213, 0.1268], ["O", 0.9276, 0.2111, 0.0818], ["O", 0.5831, 0.4739, 0.9733], ["O", 0.1077, 0.3677, 0.2011], ["Si", 0.1357, 0.3511, 0.5877], ["Si", 0.3629, 0.4649, 0.5868], ["O", 0.4855, 0.5721, 0.2813], ["O", 0.8875, 0.4218, 0.2024], ["O", 0.3879, 0.773, 0.6793], ["Si", 0.0181, 0.4587, 0.1525], ["Si", 0.2443, 0.3606, 0.1982], ["O", 0.4144, 0.356, 0.6488], ["Si", 0.2424, 0.2163, 0.4121], ["O", 0.1791, 0.2446, 0.6682], ["N", 0.6629, 0.7258, 0.4026], ["O", 0.4833, 0.7951, 0.1953], ["Si", 0.4998, 0.1664, 0.8381], ["Hf", 0.383, 0.0868, 0.1854], ["O", 0.1911, 0.0712, 0.8085], ["O", 0.0654, 0.0647, 0.9928], ["Hf", 0.6859, 0.9933, 0.7369], ["Si", 0.9621, 0.826, 0.3515], ["Si", 0.8657, 0.4064, 0.5865], ["Si", 0.5533, 0.9573, 0.9836], ["O", 0.8414, 0.5385, 0.5802], ["Si", 0.776, 0.6209, 0.0296], ["N", 0.5603, 0.0398, 0.8617], ["O", 0.2841, 0.471, 0.2585], ["Si", 0.5502, 0.9571, 0.5433], ["Si", 0.947, 0.853, 0.7523], ["Si", 0.1859, 0.7835, 0.0252], ["O", 0.1116, 0.8133, 0.1378], ["Si", 0.3959, 0.6474, 0.7352], ["O", 0.0596, 0.0756, 0.2165], ["O", 0.1577, 0.1121, 0.4136], ["O", 0.8171, 0.8976, 0.7581], ["O", 0.0633, 0.5049, 0.7896], ["O", 0.5914, 0.2447, 0.7601], ["O", 0.3862, 0.7471, 0.4534], ["N", 0.0699, 0.9126, 0.387], ["N", 0.2166, 0.465, 0.6202], ["O", 0.6871, 0.9381, 0.0193], ["O", 0.4528, 0.2355, 0.9438], ["O", 0.4765, 0.007, 0.082], ["O", 0.7153, 0.2211, 0.3271], ["O", 0.2683, 0.9968, 0.2725], ["Si", 0.7956, 0.5087, 0.2609], ["O", 0.0038, 0.8737, 0.6253], ["O", 0.6805, 0.6771, 0.9466], ["Si", 0.4069, 0.4645, 0.3192], ["Si", 0.9856, 0.0882, 0.1012], ["O", 0.7745, 0.2789, 0.8961], ["O", 0.7131, 0.903, 0.2353], ["O", 0.6171, 0.8818, 0.6366], ["O", 0.607, 0.943, 0.4182], ["O", 0.4925, 0.6301, 0.0533], ["O", 0.5752, 0.0792, 0.5948], ["O", 0.2777, 0.2472, 0.2764], ["O", 0.0363, 0.5836, 0.1873], ["O", 0.209, 0.8275, 0.5566], ["O", 0.0185, 0.9293, 0.8337], ["O", 0.6917, 0.4356, 0.3228], ["O", 0.5185, 0.1705, 0.2312], ["O", 0.2454, 0.2732, 0.8749], ["Si", 0.2481, 0.1881, 0.7726], ["Si", 0.1187, 0.9899, 0.8966], ["O", 0.002, 0.4364, 0.0203], ["N", 0.7203, 0.5702, 0.1544], ["O", 0.4983, 0.8345, 0.9694], ["N", 0.0944, 0.6828, 0.9932], ["Si", 0.6494, 0.205, 0.2084], ["O", 0.8877, 0.9914, 0.1105], ["Si", 0.347, 0.821, 0.5568], ["Si", 0.0787, 0.8397, 0.5177], ["Si", 0.7083, 0.3239, 0.4087], ["Hf", 0.5043, 0.7188, 0.343], ["N", 0.276, 0.6066, 0.8004], ["O", 0.388, 0.1611, 0.748], ["O", 0.6013, 0.3097, 0.4933], ["O", 0.9408, 0.7665, 0.2369], ["Hf", 0.4848, 0.2277, 0.5808], ["O", 0.3035, 0.3593, 0.072], ["O", 0.3107, 0.7434, 0.0648], ["Si", 0.5646, 0.6037, 0.9344], ["Si", 0.7366, 0.2526, 0.7695], ["O", 0.7104, 0.1094, 0.1417]]}, "run_times": ["r²SCAN and HSE06 on the channel's crystal in our DFT code (4 atoms): 11 s on 16 vCPUs (Intel Xeon).", "melt, quench and vibrations of the glass with PET-MAD, 6 runs (116 atoms): 3,209 to 3,481 s each on 4 vCPUs (AMD EPYC).", "r²SCAN relaxation of the glass in our DFT code, 6 runs (116 atoms): 228 to 942 s each on 16 vCPUs (AMD EPYC, Intel Xeon).", "levels of the glass in our DFT code, once with HSE06 and twice with dielectric-dependent PBE0, 6 runs (116 atoms): 462 to 1,252 s each on 16 vCPUs (AMD EPYC, Intel Xeon).", "melt and quench of the insulator on the channel with PET-MAD, 10 runs (293 atoms): 1,314 to 7,135 s each on 16 vCPUs (AMD EPYC, Intel Xeon).", "r²SCAN relaxation of the stack in our DFT code, 10 runs (383 atoms): 347 to 635 s each on 16 vCPUs (AMD EPYC, Intel Xeon)."]}